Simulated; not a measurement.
{"formula": "RbCu2I3", "space_group": "Pnma", "property": "orbital make-up of the electronic states", "method": {"name": "r²SCAN+rVV10, with Löwdin's projections of the states", "program": "our DFT code", "known_error": "In our tests on 61 crystals, our DFT code and VASP agreed within 0.05 eV on a centre and 1 point on a share nine times in ten, but another choice of orbitals often changes a share by 10 to 60% of itself, and typically moves a centre by 0.1 eV, or by 0.3 for an early metal's d and 0.7 for a metal's p."}, "notes": ["Our DFT code projects the states on free atoms' orbitals, made orthogonal by Löwdin's method, and our own script averages over energy, so counts and shares are approximate.", "A shell's centre is the mean energy of the middle 80% of its filled states, over all its element's atoms, and its marks are the means around their 10% and 90% points. Its count includes its share of the bonds, so a formally empty shell has one too.", "Energies are from the valence-band top, and states are counted down to −12 eV, or −17 for Rb 4p and I 5p. A shell may have gaps between its marks, so its centre is a mean and needn't be a level. Weight in a distant band can pull a mark far out, and the centre too.", "The shares of the highest filled and the lowest empty state are means over any states that are degenerate with them. Those within 0.3 eV can differ, since a flatter band nearby can outweigh that state.", "These states are calculated without spin–orbit coupling, which would split I 5p and Rb 4p.", "The remaining notes are on the crystal's structure and ground state.", "r²SCAN binds monovalent Cu in halides too weakly against divalent Cu and the metal, by 0.3 to 0.5 eV for each Cu atom in our tests against measurement. So it makes the real CuCl, CuBr and CuI unstable, and halides with less Cu too stable.", "r²SCAN+rVV10 puts Cu's and Ag's filled d levels too high, so such a compound's gap is typically 1 to 2 eV too narrow, and can close.", "With spin–orbit coupling a gap in r²SCAN+rVV10 is usually too narrow, so it needn't be nearer the real one than the gap without."], "caution": "Some of these results are doubtful; see the notes after them.", "structure": {"cell": {"a": 13.689, "b": 5.185, "c": 11.109}, "sites": [["Rb", "4c", 0.1797, 0.25, 0.0245], ["Cu", "8d", 0.0207, 0.001, 0.3397], ["I", "4c", 0.1095, 0.25, 0.5239], ["I", "4c", 0.3314, 0.25, 0.7503], ["I", "4c", 0.4266, 0.25, 0.3278]], "relaxed_in": "r²SCAN+rVV10", "starting_structure": "a calculated one from the Materials Project"}, "values": {"filled_shells": {"Rb 4p": {"electrons_per_atom": 6.0, "centre_eV": -10.98, "lower_mark_eV": -11.0, "upper_mark_eV": -10.9}, "Cu 3d": {"electrons_per_atom": 9.9, "centre_eV": -1.36, "lower_mark_eV": -3.0, "upper_mark_eV": -0.4}, "I 5p": {"electrons_per_atom": 5.5, "centre_eV": -2.74, "lower_mark_eV": -4.6, "upper_mark_eV": -0.5}}, "shares_within_0.3_eV_of_the_valence_band_top_percent": {"Cu 3d": 60, "I 5p": 38, "the rest": 2}, "shares_within_0.3_eV_of_the_conduction_band_bottom_percent": {"I 5p": 13, "Cu 3d": 2, "the rest": 85}, "shares_of_the_highest_filled_state_percent": {"Cu 3d": 52, "I 5p": 47, "the rest": 1}, "shares_of_the_lowest_empty_state_percent": {"I 5p": 9, "Cu 3d": 2, "the rest": 89}}, "ground_state": {"method": "r²SCAN+rVV10", "program": "our DFT code", "energy_above_hull_meV_per_atom": 5, "magnetic_order": "none"}, "notes_on_the_results": {"notes": ["The highest energy at which Rb 4p holds most of the states is −10.84 eV, and the next band begins 5.45 eV above that.", "The rest of the states lies in shells that aren't named, such as most elements' outer s, or in no orbital, as between the atoms. At the conduction-band bottom it is so large that the named shells are a poor description. Most metals' empty p shells aren't projected on, so their neighbours' counts and shares take in part of that weight.", "The remaining notes are on the crystal's structure and ground state.", "The crystal's relaxation moved far from the starting structure.", "The ground state's band edges weren't searched for again with spin–orbit coupling, so its gap with that may be too wide."]}, "run_times": {"this_property": ["Our DFT code, r²SCAN+rVV10 single point with density of states (24 atoms, 45 k-points, 220-point k-mesh for the density of states): 61 s on 16 vCPUs (AMD EPYC)."]}}